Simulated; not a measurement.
{"formula": "Ni3Cu2Zn2", "space_group": "C2/m", "property": "magnetic ground state among collinear orders", "method": {"name": "r²SCAN", "program": "dft", "known_error": "On metals of V to Ni other than oxides and halides in our tests, it told rightly whether a magnet has a net moment or is an antiferromagnet in 82 of 96, made strong magnets' net moments 14% too large on average, and gave moments to 13 of 22 that have no magnetic order. Its competing phases and elements may have used any of our builds. Put on one zero, their energies agreed within 0.13 meV per atom in nine of ten, but about one magnetic run in fifty ended in another state."}, "notes": ["The moments are spins alone, and a site's is that within a sphere whose radius is about 0.4 of its atom's shortest bond.", "A label such as Ni1 counts that element's sites, in the structure's order.", "Moments that are too large can reverse the polarisation's sign, as they do in iron.", "In our tests r²SCAN made most magnetic metals' net moments too large, a few by over half. A weak moment can be several times too large, and even a large one may not be real."], "caution": "Some of these results are doubtful; see the notes after them.", "values": {"magnetic_order": "ferromagnetic", "kind_of_order_is_decided_in_this_method": false, "net_moment_μB_per_formula_unit": 0.78, "magnetisation_T": 0.11, "site_moments_μB": {"Ni1": 0.39, "Ni2": 0.24}, "spin_polarisation_at_fermi_level_percent": -30, "list_of_orders": [{"order": "parallel spins", "energy_meV_per_magnetic_atom": 0}, {"order": "spins opposed in none of the Ni2–Ni2 pairs at 2.50 Å and all at 4.42 Å", "energy_meV_per_magnetic_atom": 0.8}, {"order": "spins opposed in half of the Ni2–Ni2 pairs at 2.50 Å and half at 4.42 Å (0.2 μB on only 1/3 of the Ni)", "energy_meV_per_magnetic_atom": 1.9}, {"order": "no moments", "energy_meV_per_magnetic_atom": 5.2}]}, "structure": {"cell": {"a": 7.905, "b": 3.598, "c": 5.68, "beta": 98.24}, "sites": [["Ni", "2a", 0, 0, 0], ["Ni", "4i", 0.2831, 0, 0.8601], ["Cu", "4i", 0.1441, 0, 0.4259], ["Zn", "4i", 0.4277, 0, 0.2736]], "relaxed_in": "r²SCAN", "starting_structure": "a calculated one from the Alexandria database"}, "ground_state": {"method": "r²SCAN", "program": "dft", "energy_above_hull_meV_per_atom": 53}, "notes_on_the_results": {"notes": ["By their coarse meshes of k-points, the list's energies can be several meV off.", "The polarisation is averaged over about 0.1 eV, and is negative since it favours the minority spin.", "The magnetic order is undecided, since the lowest states are too close to rank with confidence. One of them has opposed spins and no net moment, and the values are for another. DFT often gives a metal weak moments that the real one lacks, so this one's may not be real.", "This is the lowest state found from 14 collinear starts. The list's distances and energies, per Ni, are from rougher runs with fewer k-points, on the structure relaxed from parallel spins. With the two compared states relaxed and with the full k-points, the best other state lies 0.8 meV per Ni higher."]}}